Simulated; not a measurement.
{"formula": "K4La3CeTe8", "space_group": "R-3m", "property": "effective masses", "method": {"name": "r²SCAN+rVV10 without spin–orbit coupling or phonons, as the bare bands' conductivity masses, averaged over each edge's carriers at 300 K", "program": "The DFT code and BoltzTraP2 26.3.1"}, "notes": ["A carrier's mass is the harmonic mean over directions.", "The distance to the next band is the least at one k-point, among the states within 0.1 eV of the edge.", "A density-of-states mass is that of one band with both spins which would hold as many carriers.", "Spin–orbit coupling on its heavy atoms can change the masses markedly.", "The moments are held in their order, which a real crystal may have lost at 300 K. Another order, even of nearly the same energy, can halve or double a heavy mass.", "Values are capped at 50 mₑ. A heavier mass is only rough, and the interpolation's noise can make it far too light.", "The calculated cell is nearly 4 copies of a smaller one. That folds the bands, so the next band can be the same one, brought from another wavevector.", "The remaining notes are on the crystal's structure and ground state.", "r²SCAN leaves the 4f electron of trivalent Ce at the Fermi level, which can make an insulator a metal. A partly filled 4f shell has several states in r²SCAN, and a calculation can end in one that is up to 0.1 eV per atom above the lowest.", "r²SCAN+rVV10 can choose the wrong magnetic order, or give one to a crystal that really has none."], "caution": "Some of these results are doubtful; see the notes after them.", "values": {"electron_mass_mₑ": 16, "electron_masses_by_direction_mₑ": {"in the ab plane": 11, "along c": "over 50"}, "electron_density_of_states_mass_mₑ": 11, "effective_density_of_conduction_states_at_300_K_per_cm3": 9.5e+20, "distance_to_the_next_conduction_band_of_its_spin_eV": 0.0, "distance_to_the_conduction_bottom_of_the_other_spin_eV": 0.12, "hole_mass_mₑ": "over 50", "hole_masses_by_direction_mₑ": {"in the ab plane": "over 50", "along c": "over 50"}, "hole_density_of_states_mass_mₑ": 16, "effective_density_of_valence_states_at_300_K_per_cm3": 1.6e+21, "distance_to_the_next_valence_band_of_its_spin_eV": 0.8, "distance_to_the_valence_top_of_the_other_spin_eV": 0.77}, "structure": {"cell": {"a": 9.352, "c": 24.218}, "sites": [["K", "3a", 0, 0, 0], ["K", "9e", 0.5, 0, 0], ["La", "9d", 0.5, 0, 0.5], ["Ce", "3b", 0, 0, 0.5], ["Te", "6c", 0, 0, 0.2403], ["Te", "18h", 0.1656, 0.8344, 0.5733]], "relaxed_in": "r²SCAN+rVV10", "starting_structure": "a calculated one from the Alexandria database"}, "ground_state": {"method": "r²SCAN+rVV10", "program": "dft", "energy_above_hull_meV_per_atom": 0, "magnetic_order": "ferromagnetic", "kind_of_order_is_decided_in_this_method": false}, "notes_on_the_results": {"notes": ["Electrons: 11.1 mₑ in the ab plane and 210 along c, with a harmonic mean of 16.2. Their density-of-states mass, that of one band with both spins which would hold as many carriers as all their valleys do, is 11.3 mₑ. At the edge's own wavevector, the next band of its spin lies 0.07 eV higher. Among the states within 0.1 eV of the edge, that vertical distance falls to zero. The other spin's edge lies about 0.12 eV higher.", "Holes: 8300 mₑ in the ab plane and 61000 along c, with a harmonic mean of 12000. Their density-of-states mass, that of one band with both spins which would hold as many carriers as all their valleys do, is 15.6 mₑ. At the edge's own wavevector, the next band of its spin lies 0.80 eV lower. Among the states within 0.1 eV of the edge, that vertical distance is no smaller. The other spin's edge lies about 0.77 eV lower.", "The gap of these bands, 1.05 eV, is well under HSE06's, 2.18, so their edges may be other states than the real ones, or have other shapes.", "The conduction band may be cerium's 4f, which r²SCAN misplaces.", "The remaining notes are on the crystal's structure and ground state.", "The magnetic order is undecided, since the lowest states are too close to rank with confidence. The spins lie 9.4 Å or more apart and hardly couple, so they would be paramagnetic at all but the lowest temperatures.", "Beside the open 4f shell of trivalent Ce, the gap in r²SCAN+rVV10 usually opens at the 4f levels, and one of this size was typically a third of HSE06's in our tests."], "on_the_method": {"known_error": "We have no test on magnets or on bands as narrow as its electrons' and holes', whose masses depend strongly on the functional, and whose real carriers often hop as small polarons."}}, "run_times": {"this_property": ["r²SCAN+rVV10 single point with band energies, 6 runs (16 atoms, 4×4×4 k-mesh, spin-polarised): from 48 s (bands at 2 k-points) to 5.2 min (bands at 320 k-points) on 16 vCPUs (Intel Xeon), summing to 16 min.", "BoltzTraP2, band interpolation and Boltzmann transport (16 atoms, 10 bands, 153 irreducible k-points): 2 s on 4 vCPUs (AMD EPYC).", "Together these used 4.2 vCPU-hours."]}}